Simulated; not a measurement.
{"material": "amorphous Si₂₁Ge₁₂Te₃₈Se₂₉", "nominal_atomic_percent": {"Ge": 12.0, "Se": 29.0, "Si": 21.0, "Te": 38.0}, "how_its_cells_were_made": "A learned potential (a NEP) cooled 6 melts of about 100 atoms (starting temperature 1200 K) at 0.7 K/ps, under 0.3 GPa, and another, PET-MAD, annealed them. VASP, in r²SCAN+rVV10 without spin, then relaxed each glass's atoms and volume at 0 K. The melts were cooled under a load, which was chosen to bring six trial glasses near their measured densities. So fast a quench leaves more disorder than a real glass has, and the composition may really crystallise or unmix.", "cell": "Number 5 of 6. One cell's values scatter about the glass's.", "atoms_in_the_cell": {"Ge": 12, "Se": 29, "Si": 21, "Te": 38}, "structure": {"method": "A learned potential's quench, last relaxed in r²SCAN+rVV10 by our DFT code.", "cubic_cell_side_angstrom": 14.99, "positions_angstrom": {"Ge": [[9.13, 1.93, 4.92], [5.34, 1.51, 2.95], [8.75, 9.87, 2.35], [1.15, 10.71, 0.36], [1.27, 2.15, 4.61], [10.61, 11.74, 11.52], [8.77, 7.62, 3.46], [0.82, 12.44, 3.18], [14.09, 4.68, 9.59], [10.61, 10.69, 14.89], [7.01, 10.43, 6.05], [6.84, 13.9, 4.3]], "Se": [[10.96, 10.75, 2.27], [7.2, 4.64, 8.98], [4.19, 1.5, 0.78], [11.97, 8.99, 13.79], [9.31, 4.6, 11.9], [12.52, 10.48, 6.58], [2.21, 14.88, 13.71], [1.13, 10.76, 12.99], [4.14, 6.06, 10.3], [6.51, 7.85, 12.39], [0.51, 2.44, 11.57], [2.85, 14.98, 9.97], [8.59, 1.53, 9.74], [14.36, 14.13, 11.35], [3.59, 9.82, 10.77], [3.83, 3.04, 11.99], [8.97, 2.89, 2.76], [0.83, 10.47, 4.75], [13.36, 6.11, 7.59], [0.16, 12.16, 8.14], [0.7, 1.08, 2.56], [9.51, 5.58, 0.41], [14.23, 3.33, 5.15], [1.96, 8.29, 7.97], [6.59, 8.67, 9.03], [13.73, 0.89, 14.59], [12.51, 3.4, 1.77], [6.54, 3.82, 14.33], [0.96, 6.41, 4.84]], "Si": [[9.19, 0.95, 1.55], [14.96, 5.09, 6.42], [2.68, 7.25, 6.06], [6.06, 2.64, 12.39], [5.06, 8.1, 10.64], [7.88, 8.98, 10.89], [8.25, 2.9, 7.93], [8.78, 3.91, 14.0], [2.05, 6.51, 9.43], [0.22, 0.6, 12.89], [3.27, 10.02, 13.05], [14.41, 11.67, 6.01], [2.34, 2.43, 1.63], [3.54, 0.74, 12.03], [5.66, 6.99, 4.78], [11.6, 9.56, 11.61], [7.73, 3.36, 10.82], [13.93, 3.15, 14.98], [13.1, 11.29, 8.63], [0.63, 0.62, 10.12], [11.79, 5.22, 0.58]], "Te": [[5.39, 12.53, 8.97], [8.07, 10.11, 14.86], [11.17, 12.97, 13.73], [12.56, 7.29, 1.81], [12.83, 4.74, 13.34], [7.82, 7.83, 5.94], [7.46, 13.68, 7.64], [9.8, 1.62, 14.16], [3.25, 3.6, 3.69], [3.1, 12.19, 1.38], [1.18, 8.14, 0.85], [4.77, 11.78, 13.97], [14.64, 1.09, 7.92], [5.95, 0.1, 12.47], [4.56, 11.03, 6.81], [1.57, 4.22, 8.29], [3.55, 7.9, 14.45], [11.35, 13.01, 9.38], [4.09, 14.37, 4.17], [6.7, 11.11, 3.55], [6.77, 1.98, 6.07], [6.75, 6.07, 2.72], [4.54, 5.59, 6.55], [9.0, 11.41, 7.4], [0.42, 6.47, 11.27], [14.05, 11.81, 1.28], [11.3, 14.79, 2.35], [10.34, 3.49, 6.62], [7.12, 14.51, 1.57], [13.74, 9.58, 10.34], [11.1, 6.54, 3.99], [8.03, 11.39, 11.64], [3.86, 8.71, 4.34], [1.28, 4.04, 0.01], [13.97, 13.72, 4.66], [10.14, 14.48, 4.8], [10.11, 8.03, 10.28], [2.11, 0.53, 6.44]]}}, "density": {"method": "The volume that VASP's r²SCAN+rVV10 gave after the learned potential's quench.", "known_error": "It was about 4% under the measured density in 32 chalcogenide glasses and films.", "g_per_cm3": 4.24}, "thermal_conductivity": {"method": "Calculated by the harmonic theory of Allen and Feldman, in r²SCAN+rVV10 without spin, by our plane-wave PAW DFT code. That relaxed the cell's atoms again at its volume, to 0.003 eV/Å, and found its force constants by perturbation theory, at 300 eV and Γ. They were interpolated to 4×4×4 wavevectors, with the long-ranged forces of the Born charges. A mode's diffusivity sums its couplings to the others by the heat flux, and we gave that sum's delta function a Gaussian's standard deviation of 0.38 meV, which is four spacings of the lower half of the modes. The modes have Bose–Einstein statistics, and the structure is frozen at every temperature. Anharmonicity, the long free paths of sound waves, any electrons' heat and a film's interfaces are left out.", "known_error": "It usually reads low, and it failed its check on changes. For about 35 chalcogenide glasses and films at room temperature, it gave a median of about 0.75 of the measured value, and 0.6 to 1.15 for eight in ten. Most bulk selenides read about 0.7, as did Ge₂Sb₂Te₅, the best-measured film, while one laboratory's films and two Te-rich glasses mostly read high. It followed the changes among bulk Ge–Ga–Se glasses, but among like tellurides it did worse than assuming none. Other temperatures are unchecked, and many such glasses soften or crystallise below 600 K.", "at_300_k_w_per_m_k": 0.112, "along_x_y_and_z_at_300_k_w_per_m_k": [0.118, 0.0723, 0.145], "by_temperature_w_per_m_k": {"100 K": 0.101, "150 K": 0.106, "200 K": 0.109, "250 K": 0.111, "300 K": 0.112, "400 K": 0.113, "500 K": 0.114, "600 K": 0.114}}, "dielectric_response": {"method": "Perturbation theory in r²SCAN+rVV10 by our DFT code, on one shifted k-point, with the ions' part from the harmonic modes at Γ. One soft mode can dominate that part in a cell.", "known_error": "These weren't checked against measurements, and defect levels in a quenched cell's gap can inflate them. In 99 chalcogenide cells the electronic constant was a median 6% above that of a method in VASP, and the static one 9%.", "electronic_dielectric_constant": 7.45, "static_dielectric_constant": 11.1, "mean_born_charges_e": {"Ge": 1.69, "Se": -1.37, "Si": 2.17, "Te": -0.68}}, "run_times": ["r²SCAN+rVV10 relaxation, perturbation theory with a field and Allen–Feldman sums in our DFT code (100 atoms): 1,208 s on 16 vCPUs (AMD EPYC)."]}